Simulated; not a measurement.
{"formula": "ScRuH3", "space_group": "Cmc2_1", "property": "band gap", "method": {"name": "HSE06, without phonons or spin–orbit coupling, but for the values that name the coupling", "program": "dft", "known_error": "In our tests on 13 compounds of Ru, Rh or Os without moments, to which it gave under 2.3 eV, HSE06's gap was always wider than the measured one, by 0.35 eV on average."}, "notes": ["HSE06's band edges were sought on its k-mesh, at points where the ground state's bands lie at or near their edges, and where its own levels pointed to a narrower gap. So a place that symmetry doesn't fix is usually taken from those bands, and is only rough.", "Coordinates of k are in the reciprocal axes of the conventional cell."], "values": {"band_gap_eV": 1.54, "gap_type": "indirect", "valence_top_at": "near k = (0.11, 1, 0)", "conduction_bottom_at": "near k = (0.49, 0.17, 0.34)", "least_direct_gap_eV": 1.71, "least_direct_gap_at": "near k = (0.48, 0.18, 0)", "band_gap_with_spin_orbit_eV": 1.53}, "structure": {"cell": {"a": 3.295, "b": 11.264, "c": 4.675}, "sites": [["Sc", "4a", 0, 0.1343, 0], ["Ru", "4a", 0, 0.4172, 0.0034], ["H", "4a", 0, 0.0496, 0.5834], ["H", "4a", 0, 0.3091, 0.2485], ["H", "4a", 0, 0.3094, 0.7542]], "relaxed_in": "r²SCAN", "starting_structure": "a calculated one from the Alexandria database"}, "ground_state": {"method": "r²SCAN", "program": "dft", "energy_above_hull_meV_per_atom": 0, "band_gap_eV": 0.71, "magnetic_order": "none"}, "notes_on_the_results": {"notes": ["The gap with spin–orbit coupling is HSE06's, less the 0.01 eV that the coupling takes from the gap in r²SCAN on this structure."]}, "run_times": {"this_property": ["HSE06 single point with band energies (10 atoms, 162 k-points, bands at 9 k-points): 21 s on 16 vCPUs (Intel Xeon).", "r²SCAN+SOC single point with band energies (10 atoms, 162 k-points, with a search for the band edges over many further k-points): 18 s on 16 vCPUs (Intel Xeon).", "Together these used 10 vCPU-minutes.", "Of these, the runs added for a study of the band edges with spin–orbit coupling (methods run: r²SCAN+SOC) used 4.8 vCPU-minutes.", "A calculation may also rest on runs that weren't added for it."]}}